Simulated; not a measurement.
{"formula": "Ba2MgWO6", "space_group": "Fm-3m", "property": "the optical frequencies, with the atoms that move in each", "method": {"name": "lattice dynamics at Γ, starting from the crystal as relaxed in rev-vdW-DF2", "program": "VASP 6.6.1", "run_in": "rev-vdW-DF2", "as_run": ["VASP calculated the vibrations at Γ from displacements in rev-vdW-DF2, for the relaxed crystal."], "in_general": "The harmonic frequencies at the zone centre of the primitive cell are calculated in the ground state's own method and magnetic order, for a metal or an insulator. They leave out the longitudinal shift, anharmonicity and the rest of the zone, so they can't show that a crystal is stable. Against 15 or more crystals' measurements, r²SCAN's and HSE06's highest frequency was typically 2 or 3% off, more if soft. Our DFT code gives the force constants, or VASP the forces on displaced atoms, from which our own scripts take them. The scripts impose the crystal's symmetry and the acoustic sum rule, and find the modes."}, "notes": ["VASP calculated the vibrations at Γ from displacements in rev-vdW-DF2, for the relaxed crystal."], "values": {"lowest_optical_vibration_at_Γ_in_cm⁻¹": 119, "highest_vibration_at_Γ_without_the_longitudinal_shift_in_cm⁻¹": 795}, "structure": {"cell": {"a": 8.118}, "sites": [["Ba", "8c", 0.25, 0.25, 0.25], ["Mg", "4a", 0, 0, 0], ["W", "4b", 0.5, 0.5, 0.5], ["O", "24e", 0.2611, 0, 0]], "relaxed_in": "rev-vdW-DF2", "starting_structure": "a measured one from the Crystallography Open Database"}, "notes_on_the_results": {"notes": ["Optical vibrations at Γ in cm⁻¹, each with the element that has the largest share of its kinetic energy: 119 (×3, 100% Ba), 129 (×3, 100% O), 133 (×3, 52% Ba), 261 (×3, 100% O), 287 (×3, 53% O), 323 (×3, 60% Mg), 425 (×3, 100% O), 556 (×2, 100% O), 591 (×3, 96% O), 795 (100% O). In a polar crystal these are the transverse frequencies.", "Each element's frequency in cm⁻¹, if one of its atoms moved in every primitive cell, all in step, with the other atoms held, as a root mean square over sites and directions: Ba 109, Mg 303, W 229 and O 424. The root mean square of all the frequencies at Γ, with the three acoustic ones as zero, is 353 cm⁻¹."]}, "run_times": {"this_calculation": ["VASP, rev-vdW-DF2 forces in one displaced cell for Γ phonons, 10 runs (10 atoms, 5×5×5 k-mesh): 83 s to 3.1 min each on 16 vCPUs (AMD EPYC), summing to 21 min."]}}